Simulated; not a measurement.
{"formula": "NaAlOS", "space_group": "Pmc2_1", "property": "refractive index and optical absorption", "method": {"name": "r²SCAN by independent particles, moved to HSE06's gap, without excitons, local fields, phonons or spin–orbit coupling", "program": "dft", "known_error": "In our tests on 54 crystals with direct gaps over 1.2 eV, it missed the refractive index measured below the gap by 3% on average, while Abbe numbers were about a quarter too high, and absorption near the edge was often only half the measured."}, "notes": ["The remaining notes are on the crystal's structure and ground state.", "The gap in r²SCAN is typically 20 to 30% too narrow, by our tests."], "values": {"refractive_index_at_long_wavelengths": 1.79, "electronic_permittivity": 3.19, "refractive_index_at_589_nm": 1.82, "refractive_index_at_589_nm_by_polarisation": {"along a": 1.9, "along b": 1.8, "along c": 1.76}, "birefringence_at_long_wavelengths": 0.132, "birefringence_at_589_nm": 0.148, "abbe_number": 32, "onset_of_direct_absorption_at_1_per_μm_eV": 5.17, "onset_above_band_gap_eV": 0.46, "onset_of_direct_absorption_at_10_per_μm_eV": 5.93, "direct_absorption_at_589_nm_per_μm": 0, "efficiency_of_an_ideal_solar_cell_0.5_μm_thick_by_direct_absorption_percent": 0.0}, "structure": {"cell": {"a": 3.635, "b": 7.071, "c": 5.508}, "sites": [["Na", "2a", 0, 0.2035, 0], ["Al", "2b", 0.5, 0.3845, 0.416], ["O", "2b", 0.5, 0.4138, 0.0988], ["S", "2a", 0, 0.2026, 0.5061]], "relaxed_in": "r²SCAN", "starting_structure": "a calculated one from the Open Quantum Materials Database"}, "ground_state": {"method": "r²SCAN", "program": "dft", "energy_above_hull_meV_per_atom": 60, "magnetic_order": "none"}, "notes_on_the_results": {"notes": ["Every transition is moved up by 0.58 eV, which makes the least direct gap 5.14 eV, as in HSE06. The band gap in HSE06 is 4.72 eV, and without phonons nothing is absorbed between the two.", "The transition across r²SCAN's least direct gap, at Γ, is allowed: its Kane energy 2|p|²/m is 3.46 eV, as a mean over polarisations (10 along a, 0.00 along b and 0.00 along c). Another strong transition lies only 0.03 eV higher, and isn't counted.", "Some polarisation reaches 1 per μm at 5.14 eV, and at 5.42 eV all of them do, a spread of 0.28 eV. By axis, it is first reached at 5.14 eV along a, 5.42 eV along b and 5.18 eV along c.", "Up to 12 eV, the mean ε₂, smoothed by 0.1 eV, has peaks of 5.4 at 8.9 eV and 4.3 at 9.9 eV.", "The onsets share the error of HSE06's gap. In our tests on crystals other than halides to which it gave 4 to 6 eV, HSE06 missed 14 measured band gaps by 0.4 eV on average, nearly always too narrow, and 28 edges of absorption by as much, either way."]}, "run_times": {"this_property": ["HSE06 single point with band energies (8 atoms, 54 k-points, bands at 7 k-points): 14 s on 16 vCPUs (Intel Xeon).", "r²SCAN single point with independent-particle optics (8 atoms, 120 k-points, 60-point k-mesh for the optics, 53 bands, k·p interpolation between the k-points): 30 s on 4 vCPUs (Intel Xeon).", "r²SCAN single point with independent-particle optics (8 atoms, 120 k-points, 1 k-point for the optics, 18 empty bands): 13 s on 4 vCPUs (Intel Xeon).", "Together these used 6.6 vCPU-minutes."]}}